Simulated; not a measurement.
{"formula": "DyIr2B2", "space_group": "Fddd", "property": "surface energy and work function", "of": {"face": "(0 0 1)", "termination": "half a plane of Ir, with DyB2 at 1.36 Å beneath it as cut"}, "method": {"name": "r²SCAN on a slab", "program": "our DFT code"}, "notes": ["The cut leaves half of one plane on each side, and a face that ends in a whole plane can have very different values.", "The slab is bare and stoichiometric. A learned potential (PET-OMat) chose its cut and starting positions, from which r²SCAN relaxed it.", "The values leave out spin–orbit coupling.", "The remaining notes are on the crystal's structure and ground state.", "Dy is calculated as trivalent, with its 4f electrons held in the core, so their moment and levels are left out. Its PAW file is pslibrary's, regenerated with an added f projector that was set by agreement with VASP.", "The ground state's values with spin–orbit coupling are our DFT code's without it, plus the changes that VASP finds in r²SCAN, since our DFT code can't add it with our PAW files that hold 4f electrons in the core."], "caution": "Some of these results are doubtful; see the notes after them.", "values": {"surface_energy_J_per_m2": null, "work_function_eV": null}, "structure": {"origin_choice": 2, "cell": {"a": 5.759, "b": 9.271, "c": 10.866}, "sites": [["Dy", "8a", 0.125, 0.125, 0.125], ["Ir", "16g", 0.125, 0.125, 0.4978], ["B", "16f", 0.125, 0.4445, 0.125]], "relaxed_in": "r²SCAN", "starting_structure": "a calculated one from the Materials Project", "slab": {"atoms": 60, "thickness_A": 16.3, "surface_cell": {"a": 5.46, "b": 9.8, "gamma": 93.6}}}, "ground_state": {"method": "r²SCAN", "program": "our DFT code", "energy_above_hull_meV_per_atom": 0, "magnetic_order_without_4f_moments": "none"}, "notes_on_the_results": {"notes": ["More than 3.5 Å below the face, neighbouring atoms move 0.5 Å against each other as the slab relaxes, so it may no longer be a piece of this crystal. So its figures are unreliable, and none is given as a value.", "The cut breaks 15.0 Dy–B (3.14 Å), 15.0 Dy–Ir (3.04 to 3.19 Å), 15.0 Ir–B (2.07 to 2.17 Å) and 3.7 Ir–Ir (2.76 Å) bonds per nm², for the two new faces together."], "on_the_method": {"known_error": "None applies, since it gives no value."}}, "run_times": {"this_property": ["The learned potential PET-OMat, first guess at the structure, which DFT may not use (10 atoms): 9 s on 4 vCPUs (AMD EPYC).", "The learned potential PET-OMat, screening and relaxations of candidate slabs, 3 runs (at most 112 atoms): from 57 s (1 face) to 4.9 min (13 faces) on 16 vCPUs (AMD EPYC), summing to 6.9 min.", "Our DFT code, r²SCAN relaxation in a fixed cell, 4 runs (cell with vacuum): from 32 s (30 atoms, 42 k-points, 5 steps) to 2.4 min (60 atoms, 28 k-points, 9 steps) on 16 vCPUs (AMD EPYC), summing to 4.8 min.", "Our DFT code, r²SCAN single point, 8 runs: from 16 s (10 atoms, 1,200 k-points) to 1.8 min (60 atoms, 60 k-points, cell with vacuum) on 16 vCPUs (AMD EPYC), summing to 6.5 min.", "Together these used 4.8 vCPU-hours.", "These runs were for 4 cuts of its faces together."]}}